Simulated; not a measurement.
{"formula": "AgICl2", "space_group": "C2/m", "property": "spin–orbit splittings at the band edges", "method": {"name": "r²SCAN with spin–orbit coupling", "program": "dft", "known_error": "In our tests on 11 semiconductors with no atom heavier than tellurium, r²SCAN's split-off energies were typically 5% under the measured ones (in Carrier and Wei, arXiv:cond-mat/0403409), while its gaps are usually too narrow, and its spin splittings have had only one test against measurement (Sakano et al., arXiv:1205.3005)."}, "notes": ["The bands, and so the gap, were made self-consistent with spin–orbit coupling, with no atom moved.", "The crystal has an inversion, which with time reversal keeps every level twofold, so no band's spins are split.", "Coordinates of k are in the reciprocal axes of the conventional cell."], "caution": "The crystal's structure or ground state is in some doubt; see the notes after the results.", "structure": {"cell": {"a": 7.103, "b": 4.081, "c": 7.485, "beta": 92.1}, "sites": [["Ag", "2a", 0, 0, 0], ["I", "2d", 0, 0.5, 0.5], ["Cl", "4i", 0.3402, 0, 0.1839]], "relaxed_in": "r²SCAN+rVV10", "starting_structure": "a calculated one from the Alexandria database"}, "values": {"r²SCAN_gap_without_the_coupling_eV": 0.92, "r²SCAN_gap_with_the_coupling_eV": 0.92, "valence_top_at": "zone-boundary point k = (0, 0, 0.5)", "conduction_bottom_at": "near k = (0.2, 0, 0.42)", "valence_spin_splitting_meV": 0, "valence_spin_splitting_coefficient_α_eV_Å": 0, "conduction_spin_splitting_meV": 0, "conduction_spin_splitting_coefficient_α_eV_Å": 0}, "ground_state": {"method": "r²SCAN+rVV10", "program": "dft", "energy_above_hull_meV_per_atom": 31, "magnetic_order": "none"}, "notes_on_the_results": {"notes": ["Without the coupling, neither edge is a threefold level that lies clear of the other bands, so no split-off energy is given.", "The remaining notes are on the crystal's structure and ground state.", "At its size, the gap in r²SCAN+rVV10 is typically 20 to 40% too narrow, by our tests, and can be under half the real one."]}, "run_times": {"this_property": ["r²SCAN single point, 2 runs (4 atoms): 9 s (96 k-points) and 16 s (360 k-points) on 4 vCPUs (Intel Xeon).", "r²SCAN single point with band energies, 3 runs (4 atoms, 243 k-points): from 12 s (bands at 11 k-points) to 20 s (bands at 309 k-points) on 4 vCPUs (Intel Xeon), summing to 45 s.", "r²SCAN+SOC single point with band energies (4 atoms, 128 k-points, with a search for the band edges over many further k-points): 6 s on 16 vCPUs (AMD EPYC).", "Together these used 6.3 vCPU-minutes."]}}